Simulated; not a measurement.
{"material": "Cd(0001) on B₂O₃(01−11) (trigonal boria structure)", "family": "metal films on oxides and halides", "design": {"metal": "Cd(0001)", "substrate": "B2O3(01-11)"}, "interface": "Cd(0001) on B₂O₃(01−11) (trigonal boria structure)", "metal_structure": "hcp", "model": "A clean film on a clean face, at 0 K. It is strained to a common cell with at least six of its atoms to a layer, and never to a smaller one or a multiple of that, even where the two lattices match, so it usually meets the face at many different sites. The work of adhesion is the work to part them, or twice the metal's surface energy if that is less. The contact angle follows from it by the Young–Dupré equation.", "method": "r²SCAN+rVV10 with PAW, in the DFT code. The learned potential PET-MAD searched for the face's reconstruction and the film's placing, and DFT relaxed the lowest that it found, with the ceramic's lower half held and the film's outer layers rigid. There is no dipole correction. Each material's crystal, the ceramic's surface energy and the metal's were calculated once beforehand, and aren't among this design's timed runs. The crystals are from the DFT code, and a surface energy whose method isn't given above is from the DFT code.", "check_against_measurements": {"summary": "The work of adhesion was compared with published wetting, mostly read at second hand (Harding 1970, Ogino 1973, Li 1992, Gladkikh 2015, and others). Nearly all is of liquid drops, whose works were divided by 0.78, the median ratio of the liquids' measured tensions to the calculated surface energies. On 46 pairs, changes were 0.73 J/m² off, against 0.84 for predicting none, but changes of substrate alone were no better than predicting none, and Fe, Co and Ni on silica came out about 1 J/m² too low. So the least change is supported only for a change of metal. A single contact angle, fitted to all pairs, does better, at 0.60. Pairs that reacted in the laboratory were left out, though some are allowed here, such as Ti on MgO. The angle was not scored, and the height and the barrier are unchecked. Three pairs that were found later, on Y₂O₃ and BaTiO₃, were missed by 0.4 to 0.6 J/m², and leave those figures nearly as they are. Only 16 of the listed crystals were compared, so the rest are unchecked, as are films of Sb, Bi and compounds.", "properties": {"work of adhesion": {"bar": "missed, with an error in a change of 0.73 J/m² where at most 0.45 was allowed, and 73% of signs right where 80% were needed", "least_change_taken_as_resolved": "0.8 J/m²"}}, "failed": {"a work of adhesion's change between two substrates": "an error in a change of 0.68 J/m², against a bar of 0.45 and 0.60 for predicting no change"}}, "warnings": ["To fit the cell, the film is strained by over 7% in one direction, far more than a thick film would hold. The work to part is that strained film's, while the metal's surface energy, which sets the contact angle and caps the work of adhesion, is the unstrained one."], "caution": "Some of these results are doubtful; see the notes after them.", "work_of_adhesion_J_per_m2": null, "work_to_part_J_per_m2": 0.26, "work_to_part_before_sides_relax_J_per_m2": 0.27, "work_to_part_by_PET_MAD_J_per_m2": 0.12, "given_back_as_sides_relax_J_per_m2": {"film": 0.0, "ceramic": 0.0}, "contact_angle_degrees": null, "metal_surface_energy_J_per_m2": 0.46, "ceramic_surface_energy_mean_of_both_faces_J_per_m2": 0.57, "first_layer_above_highest_ceramic_atom_angstrom": 2.86, "first_layer_to_nearest_ceramic_atom": {"Cd–O": {"least_angstrom": 2.9, "mean_angstrom": 3.47, "film_atoms": 14, "film_atoms_near_the_least": 4, "near_means_within_angstrom": 0.35}, "Cd–B": {"least_angstrom": 3.58, "mean_angstrom": 3.88, "film_atoms": 14, "film_atoms_near_the_least": 9, "near_means_within_angstrom": 0.35}}, "in_the_top_angstrom_of_a_cell_of_the_bare_face": "4 O and 3 B", "area_angstrom2": 117.2, "film_principal_strains": [0.0986, -0.0019], "angle_as_laid_between_film_shortest_in_plane_bond_and_face_shortest_repeat_degrees": 24.9, "k_mesh": [3, 3, 1], "electron_barrier_with_HSE06_edges_eV": 2.68, "ceramic_HSE06_gap_on_its_mesh_eV": 8.52, "barrier_range_over_the_middle_atoms_eV": 0.3, "barrier_definition": "The bulk's HSE06 conduction edge, lined up on the electrostatic potential at the slab's middle atoms, less the slab's r²SCAN+rVV10 Fermi level. The range is the span of those atoms' line-ups. That span is between single sites of a thin, relaxed slab, and isn't the mean's error. In 173 test designs the innermost atoms alone moved the mean by at most about 0.25 eV.", "crystals": ["B₂O₃ is indexed in P3121, with a = 4.324 Å, c = 8.221 Å, as DFT relaxed it. It started from the Crystallography Open Database's entry 1510796, which PET-MAD relaxed first."], "structure_relaxed_by_PET_MAD": {"cell_angstrom": [[-6.486, 9.034, 0.0], [-6.486, -9.034, 0.0], [0.0, 0.0, 31.467]], "elements": ["O", "O", "O", "B", "B", "B", "O", "O", "O", "O", "O", "O", "B", "B", "B", "O", "O", "O", "B", "B", "B", "O", "O", "O", "B", "B", "B", "O", "O", "O", "B", "B", "B", "O", "O", "O", "O", "O", "O", "B", "B", "B", "O", "O", "O", "O", "O", "O", "B", "B", "B", "O", "O", "O", "O", "O", "O", "B", "B", "B", "O", "O", "O", "B", "B", "B", "O", "O", "O", "B", "B", "B", "O", "O", "O", "B", "B", "B", "O", "O", "O", "O", "O", "O", "B", "B", "B", "O", "O", "O", "O", "O", "O", "B", "B", "B", "O", "O", "O", "O", "O", "O", "B", "B", "B", "O", "O", "O", "B", "B", "B", "O", "O", "O", "B", "B", "B", "O", "O", "O", "B", "B", "B", "O", "O", "O", "O", "O", "O", "B", "B", "B", "O", "O", "O", "Cd", "Cd", "Cd", "Cd", "Cd", "Cd", "Cd", "Cd", "Cd", "Cd", "Cd", "Cd", "Cd", "Cd", "Cd", "Cd", "Cd", "Cd", "Cd", "Cd", "Cd", "Cd", "Cd", "Cd", "Cd", "Cd", "Cd", "Cd", "Cd", "Cd", "Cd", "Cd", "Cd", "Cd", "Cd", "Cd", "Cd", "Cd", "Cd", "Cd", "Cd", "Cd", "Cd", "Cd", "Cd", "Cd", "Cd", "Cd", "Cd", "Cd", "Cd", "Cd", "Cd", "Cd", "Cd", "Cd"], "positions_angstrom": [[-6.876, 1.654, 5.5], [-2.552, 1.654, 5.5], [-11.2, 1.654, 5.5], [-6.295, 0.506, 5.929], [-1.971, 0.506, 5.929], [-10.619, 0.506, 5.929], [-2.619, -0.705, 5.776], [-11.267, -0.705, 5.776], [-6.943, -0.705, 5.776], [-8.33, 3.383, 6.043], [-4.006, 3.383, 6.043], [-6.168, -5.652, 6.043], [-7.436, 2.461, 6.46], [-3.112, 2.461, 6.46], [-5.274, -6.573, 6.46], [-5.858, 4.724, 6.381], [-8.02, -4.31, 6.381], [-3.696, -4.31, 6.381], [-8.817, 4.572, 6.436], [-4.493, 4.572, 6.436], [-6.655, -4.462, 6.436], [-5.186, 0.568, 6.755], [-0.862, 0.568, 6.755], [-9.51, 0.568, 6.755], [-6.646, 5.764, 6.763], [-8.808, -3.27, 6.763], [-4.484, -3.27, 6.763], [-8.018, 5.652, 6.752], [-10.18, -3.382, 6.752], [-5.857, -3.382, 6.752], [-2.884, -1.299, 6.985], [-11.532, -1.299, 6.985], [-7.208, -1.299, 6.985], [-6.144, 6.954, 7.182], [-8.306, -2.08, 7.182], [-3.982, -2.08, 7.182], [-7.13, 2.213, 7.79], [-2.806, 2.213, 7.79], [-4.968, -6.821, 7.79], [-5.494, 0.044, 7.98], [-1.17, 0.044, 7.98], [-9.818, 0.044, 7.98], [-2.213, -0.85, 8.108], [-10.861, -0.85, 8.108], [-6.537, -0.85, 8.108], [-8.79, 3.432, 8.932], [-4.467, 3.432, 8.932], [-6.629, -5.603, 8.932], [-7.719, 2.578, 8.971], [-3.395, 2.578, 8.971], [-5.557, -6.456, 8.971], [-4.79, 0.453, 9.068], [-0.466, 0.453, 9.068], [-9.113, 0.453, 9.068], [-6.159, 4.891, 9.532], [-8.321, -4.143, 9.532], [-3.997, -4.143, 9.532], [-9.447, 4.095, 9.93], [-5.123, 4.095, 9.93], [-7.285, -4.939, 9.93], [-8.012, 6.233, 9.938], [-10.174, -2.801, 9.938], [-5.85, -2.801, 9.938], [-6.65, 6.078, 9.995], [-8.811, -2.956, 9.995], [-4.488, -2.956, 9.995], [-7.139, 2.162, 10.154], [-2.815, 2.162, 10.154], [-4.977, -6.872, 10.154], [-2.325, -1.736, 10.257], [-10.973, -1.735, 10.255], [-6.648, -1.737, 10.258], [-3.688, -1.893, 10.336], [-5.85, 7.141, 10.335], [-8.011, -1.895, 10.339], [-5.087, 0.19, 10.384], [-0.762, 0.19, 10.384], [-9.411, 0.19, 10.384], [-1.817, -0.579, 10.794], [-10.465, -0.579, 10.793], [-6.142, -0.578, 10.794], [-9.11, 3.882, 11.247], [-4.787, 3.88, 11.247], [-6.947, -5.149, 11.247], [-7.694, 1.714, 11.327], [-3.367, 1.71, 11.327], [-5.528, -7.323, 11.328], [-8.743, 0.842, 11.388], [-4.42, 0.843, 11.389], [-6.581, -8.192, 11.389], [-6.517, 5.196, 12.233], [-8.681, -3.84, 12.241], [-4.357, -3.839, 12.231], [-5.485, 4.286, 12.325], [-7.642, -4.744, 12.327], [-9.807, 4.289, 12.326], [-7.113, 2.087, 12.529], [-2.78, 2.076, 12.528], [-11.43, 2.08, 12.53], [-8.289, 6.4, 13.185], [-10.454, -2.648, 13.207], [-6.13, -2.636, 13.184], [-7.179, 5.635, 13.353], [-9.352, -3.426, 13.364], [-5.029, -3.414, 13.351], [-3.673, -1.33, 13.598], [-5.836, 7.704, 13.586], [-7.998, -1.336, 13.62], [-2.3, -1.441, 13.592], [-10.948, -1.448, 13.594], [-6.625, -1.446, 13.599], [-9.498, 3.748, 13.554], [-5.181, 3.738, 13.552], [-7.327, -5.291, 13.551], [-6.635, 8.779, 13.901], [-8.799, -0.258, 13.912], [-4.476, -0.256, 13.905], [-1.511, -0.405, 13.986], [-10.161, -0.408, 13.983], [-5.836, -0.406, 13.986], [-7.427, 1.851, 13.842], [-3.08, 1.828, 13.843], [-5.25, -7.193, 13.847], [-8.312, 0.939, 14.305], [-3.989, 0.938, 14.304], [-6.144, -8.1, 14.308], [-6.904, 5.03, 14.571], [-9.089, -4.056, 14.57], [-4.767, -4.03, 14.562], [-6.272, 3.814, 14.38], [-8.421, -5.25, 14.379], [-4.11, -5.233, 14.379], [-6.869, 2.671, 14.823], [-2.494, 2.623, 14.826], [-4.683, -6.385, 14.826], [-15.708, -1.163, 17.828], [-18.029, 0.726, 17.803], [-20.349, 2.661, 17.657], [-12.952, 0.169, 17.756], [-15.29, 2.088, 17.661], [-17.586, 4.035, 17.914], [-13.414, -3.099, 17.721], [-12.487, 3.356, 17.847], [-14.79, 5.324, 17.833], [-17.129, 7.257, 17.858], [-16.157, -4.412, 17.947], [-12.0, 6.55, 17.81], [-14.321, 8.498, 17.825], [-10.162, 1.404, 17.803], [-14.103, -1.389, 20.526], [-16.413, 0.54, 20.525], [-18.738, 2.445, 20.5], [-11.346, -0.09, 20.538], [-13.672, 1.834, 20.51], [-15.961, 3.766, 20.522], [-18.291, 5.717, 20.545], [-10.868, 3.098, 20.538], [-13.183, 5.062, 20.563], [-15.501, 7.007, 20.544], [-14.534, -4.656, 20.546], [-16.864, -2.701, 20.548], [-19.188, -0.765, 20.55], [-15.023, 10.212, 20.529], [-15.732, -1.17, 23.181], [-18.049, 0.766, 23.181], [-20.365, 2.702, 23.181], [-12.953, 0.121, 23.181], [-15.269, 2.057, 23.181], [-17.585, 3.993, 23.181], [-13.416, -3.106, 23.181], [-12.489, 3.347, 23.181], [-14.806, 5.283, 23.181], [-17.122, 7.219, 23.181], [-16.196, -4.396, 23.181], [-12.026, 6.574, 23.181], [-14.342, 8.51, 23.181], [-10.173, 1.412, 23.181], [-14.034, -1.385, 25.967], [-16.35, 0.551, 25.967], [-18.666, 2.487, 25.967], [-11.254, -0.094, 25.967], [-13.57, 1.842, 25.967], [-15.887, 3.778, 25.967], [-18.203, 5.714, 25.967], [-10.791, 3.132, 25.967], [-13.107, 5.068, 25.967], [-15.423, 7.004, 25.967], [-14.497, -4.611, 25.967], [-16.813, -2.675, 25.967], [-19.13, -0.739, 25.967], [-14.96, 10.23, 25.967]]}, "structure_relaxed_by_DFT": {"cell_angstrom": [[-6.486, 9.034, 0.0], [-6.486, -9.034, 0.0], [0.0, 0.0, 31.467]], "elements": ["O", "O", "O", "B", "B", "B", "O", "O", "O", "O", "O", "O", "B", "B", "B", "O", "O", "O", "B", "B", "B", "O", "O", "O", "B", "B", "B", "O", "O", "O", "B", "B", "B", "O", "O", "O", "O", "O", "O", "B", "B", "B", "O", "O", "O", "O", "O", "O", "B", "B", "B", "O", "O", "O", "O", "O", "O", "B", "B", "B", "O", "O", "O", "B", "B", "B", "O", "O", "O", "B", "B", "B", "O", "O", "O", "B", "B", "B", "O", "O", "O", "O", "O", "O", "B", "B", "B", "O", "O", "O", "O", "O", "O", "B", "B", "B", "O", "O", "O", "O", "O", "O", "B", "B", "B", "O", "O", "O", "B", "B", "B", "O", "O", "O", "B", "B", "B", "O", "O", "O", "B", "B", "B", "O", "O", "O", "O", "O", "O", "B", "B", "B", "O", "O", "O", "Cd", "Cd", "Cd", "Cd", "Cd", "Cd", "Cd", "Cd", "Cd", "Cd", "Cd", "Cd", "Cd", "Cd", "Cd", "Cd", "Cd", "Cd", "Cd", "Cd", "Cd", "Cd", "Cd", "Cd", "Cd", "Cd", "Cd", "Cd", "Cd", "Cd", "Cd", "Cd", "Cd", "Cd", "Cd", "Cd", "Cd", "Cd", "Cd", "Cd", "Cd", "Cd", "Cd", "Cd", "Cd", "Cd", "Cd", "Cd", "Cd", "Cd", "Cd", "Cd", "Cd", "Cd", "Cd", "Cd"], "positions_angstrom": [[-6.876, 1.654, 5.5], [-2.552, 1.654, 5.5], [-11.2, 1.654, 5.5], [-6.295, 0.506, 5.929], [-1.971, 0.506, 5.929], [-10.619, 0.506, 5.929], [-2.619, -0.705, 5.776], [-11.267, -0.705, 5.776], [-6.943, -0.705, 5.776], [-8.33, 3.383, 6.043], [-4.006, 3.383, 6.043], [-6.168, -5.652, 6.043], [-7.436, 2.461, 6.46], [-3.112, 2.461, 6.46], [-5.274, -6.573, 6.46], [-5.858, 4.724, 6.381], [-8.02, -4.31, 6.381], [-3.696, -4.31, 6.381], [-8.817, 4.572, 6.436], [-4.493, 4.572, 6.436], [-6.655, -4.462, 6.436], [-5.186, 0.568, 6.755], [-0.862, 0.568, 6.755], [-9.51, 0.568, 6.755], [-6.646, 5.764, 6.763], [-8.808, -3.27, 6.763], [-4.484, -3.27, 6.763], [-8.018, 5.652, 6.752], [-10.18, -3.382, 6.752], [-5.857, -3.382, 6.752], [-2.884, -1.299, 6.985], [-11.532, -1.299, 6.985], [-7.208, -1.299, 6.985], [-6.144, 6.954, 7.182], [-8.306, -2.08, 7.182], [-3.982, -2.08, 7.182], [-7.13, 2.213, 7.79], [-2.806, 2.213, 7.79], [-4.968, -6.821, 7.79], [-5.494, 0.044, 7.98], [-1.17, 0.044, 7.98], [-9.818, 0.044, 7.98], [-2.213, -0.85, 8.108], [-10.861, -0.85, 8.108], [-6.537, -0.85, 8.108], [-8.79, 3.432, 8.932], [-4.467, 3.432, 8.932], [-6.629, -5.603, 8.932], [-7.719, 2.578, 8.971], [-3.395, 2.578, 8.971], [-5.557, -6.456, 8.971], [-4.79, 0.453, 9.068], [-0.466, 0.453, 9.068], [-9.113, 0.453, 9.068], [-6.159, 4.891, 9.532], [-8.321, -4.143, 9.532], [-3.997, -4.143, 9.532], [-9.447, 4.095, 9.93], [-5.123, 4.095, 9.93], [-7.285, -4.939, 9.93], [-8.012, 6.233, 9.938], [-10.174, -2.801, 9.938], [-5.85, -2.801, 9.938], [-6.65, 6.078, 9.995], [-8.811, -2.956, 9.995], [-4.488, -2.956, 9.995], [-7.139, 2.162, 10.154], [-2.815, 2.162, 10.154], [-4.977, -6.872, 10.154], [-2.324, -1.736, 10.267], [-10.972, -1.736, 10.267], [-6.648, -1.737, 10.268], [-3.69, -1.885, 10.313], [-5.851, 7.149, 10.314], [-8.013, -1.886, 10.316], [-5.094, 0.201, 10.391], [-0.77, 0.201, 10.391], [-9.418, 0.201, 10.391], [-1.823, -0.573, 10.786], [-10.47, -0.574, 10.787], [-6.146, -0.573, 10.786], [-9.111, 3.878, 11.24], [-4.788, 3.877, 11.24], [-6.949, -5.155, 11.239], [-7.702, 1.736, 11.336], [-3.378, 1.734, 11.336], [-5.539, -7.301, 11.335], [-8.758, 0.864, 11.385], [-4.434, 0.864, 11.385], [-6.596, -8.171, 11.385], [-6.517, 5.211, 12.194], [-8.68, -3.827, 12.203], [-4.356, -3.823, 12.192], [-5.486, 4.303, 12.325], [-7.644, -4.731, 12.326], [-9.809, 4.305, 12.324], [-7.117, 2.116, 12.515], [-2.789, 2.111, 12.514], [-11.436, 2.111, 12.513], [-8.3, 6.43, 13.118], [-10.461, -2.616, 13.143], [-6.139, -2.605, 13.118], [-7.197, 5.656, 13.313], [-9.36, -3.395, 13.328], [-5.04, -3.384, 13.312], [-3.693, -1.314, 13.573], [-5.854, 7.715, 13.577], [-8.017, -1.317, 13.586], [-2.319, -1.424, 13.56], [-10.966, -1.432, 13.575], [-6.643, -1.427, 13.57], [-9.503, 3.779, 13.55], [-5.183, 3.774, 13.551], [-7.331, -5.262, 13.548], [-6.652, 8.796, 13.889], [-8.816, -0.238, 13.899], [-4.492, -0.237, 13.894], [-1.532, -0.381, 13.939], [-10.181, -0.387, 13.953], [-5.856, -0.386, 13.954], [-7.437, 1.878, 13.838], [-3.097, 1.863, 13.839], [-5.266, -7.163, 13.838], [-8.333, 0.964, 14.266], [-4.007, 0.963, 14.266], [-6.165, -8.075, 14.266], [-6.943, 5.054, 14.52], [-9.104, -4.012, 14.527], [-4.79, -3.992, 14.516], [-6.283, 3.847, 14.384], [-8.429, -5.209, 14.384], [-4.12, -5.193, 14.381], [-6.883, 2.695, 14.799], [-2.521, 2.662, 14.801], [-4.708, -6.35, 14.797], [-15.684, -1.111, 17.631], [-18.005, 0.819, 17.666], [-20.345, 2.733, 17.658], [-12.913, 0.192, 17.655], [-15.238, 2.107, 17.656], [-17.561, 4.054, 17.706], [-13.364, -3.033, 17.611], [-12.481, 3.417, 17.681], [-14.746, 5.379, 17.677], [-17.084, 7.295, 17.632], [-16.14, -4.342, 17.726], [-11.964, 6.646, 17.629], [-14.295, 8.567, 17.656], [-10.138, 1.461, 17.684], [-14.088, -1.436, 20.297], [-16.408, 0.491, 20.312], [-18.722, 2.433, 20.32], [-11.318, -0.149, 20.312], [-13.632, 1.788, 20.33], [-15.932, 3.735, 20.293], [-18.257, 5.675, 20.318], [-10.858, 3.084, 20.304], [-13.156, 5.043, 20.341], [-15.486, 6.966, 20.298], [-14.541, -4.654, 20.324], [-16.866, -2.712, 20.304], [-19.19, -0.789, 20.314], [-15.022, 10.178, 20.329], [-15.734, -1.151, 22.895], [-18.05, 0.784, 22.895], [-20.367, 2.72, 22.895], [-12.954, 0.139, 22.895], [-15.271, 2.075, 22.895], [-17.587, 4.011, 22.895], [-13.418, -3.087, 22.895], [-12.491, 3.366, 22.895], [-14.807, 5.302, 22.895], [-17.124, 7.237, 22.895], [-16.197, -4.378, 22.895], [-12.028, 6.592, 22.895], [-14.344, 8.528, 22.895], [-10.175, 1.43, 22.895], [-14.035, -1.366, 25.68], [-16.352, 0.569, 25.68], [-18.668, 2.505, 25.68], [-11.256, -0.076, 25.68], [-13.572, 1.86, 25.68], [-15.888, 3.796, 25.68], [-18.205, 5.732, 25.68], [-10.792, 3.15, 25.68], [-13.109, 5.086, 25.68], [-15.425, 7.022, 25.68], [-14.499, -4.593, 25.68], [-16.815, -2.657, 25.68], [-19.131, -0.721, 25.68], [-14.962, 10.249, 25.68]]}, "notes_on_the_results": {"warnings": ["To fit the cell, the film's area is changed by over 5%, and the work to part is that strained film's."], "why_null": "Values of work_of_adhesion_J_per_m2 and contact_angle_degrees that aren't known to be sound are left out."}, "run_times": ["search of a film's placings with PET-MAD (191 atoms): 81 s on 16 vCPUs (Intel Xeon).", "r²SCAN+rVV10 relaxation of a slab, 5 runs (56 to 191 atoms): 127 to 657 s each on 16 vCPUs (AMD EPYC, Intel Xeon).", "r²SCAN+rVV10 relaxation of a joined cell (191 atoms): 455 s on 32 vCPUs (AMD EPYC).", "r²SCAN+rVV10 relaxation of a bare slab, 2 runs (135 atoms): 118 to 122 s each on 16 vCPUs (AMD EPYC).", "r²SCAN+rVV10 relaxation of a bare film in the DFT code, 2 runs (56 atoms): 108 to 184 s each on 16 vCPUs (AMD EPYC, Intel Xeon).", "r²SCAN+rVV10 single point of a crystal (15 atoms): 7 s on 16 vCPUs (Intel Xeon).", "HSE06 single point of a crystal (15 atoms): 15 s on 16 vCPUs (AMD EPYC).", "r²SCAN+rVV10 single point of a joined cell (191 atoms): 146 s on 32 vCPUs (Intel Xeon)."]}